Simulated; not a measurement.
{"material": "amorphous SiO₂/largely crystalline HfO₂ with an oxide layer of 75% Ti and 25% Ce", "family": "dipole layers between amorphous silica and largely crystalline hafnia", "design": {"dopant": "Ti", "codopant": "Ce", "share": 25}, "added_cations_1e14_per_cm2": {"Ce": 1.81, "Ti": 5.44}, "method": "Learned potentials made this structure. NEP89 quenched the two films, and PET-MAD relaxed them, and then, with every mass set to 25 u, melted the middle of the stack at 5000 K, held it at 3200 K for 4.5 ps, cooled it to 1400 K in 9 ps and then to 100 K, and relaxed it. r²SCAN at 500 eV (PAW, Γ point, dipole correction) then relaxed it for up to 12 steps, towards 0.12 eV/Å. Atoms tagged 0 stayed where the potentials put them, and those tagged 2 moved as one body. The undoped stacks' and crystalline oxides' values were calculated beforehand in the DFT code, with the same PAW files. A threshold shift is the vacuum step of a blank, which is the same stack with a layer of HfO₂, less this stack's.", "check_against_measurements": "This method missed its check: for six elements, differences between mean shifts were 0.32 V off, where 0.25 was allowed and predicting no change gives 0.44. That supports a large change's direction, and not its size. The other quantities are unchecked. No measured shift was compared for Ce. Measured with Ti alone, in other stacks: about +0.25 V for 1 nm of its oxide (Maeng et al., Applied Physics Letters 96, 082905, 2010).", "limits": "There is no silicon channel, gate metal or fixed charge, and the layer was put at the interface by hand. The potentials have no explicit long-range electrostatics. PET-MAD's energies favour large dipoles more than r²SCAN's do, so it probably exaggerates differences between layers. The slab's free faces can set its gap. The melt's height is fixed by an assumed volume for each oxide, which the added thickness mostly repeats.", "note": "This is one small glass. Its step scatters from glass to glass by 0.6 to 1.2 V, depending on the layer, so only the mean of many is a prediction. A state's shares are as the DFT code divides it among the atoms, and another division would give other shares.", "zero_of_the_shifts": "The blank only adds HfO₂ to HfO₂, which should shift nothing, yet its vacuum step lies 0.26 ± 0.05 V from that of the stack with no layer, for an unknown cause. So the zero of these shifts is unsure by about that much, and those from the blank were mostly more negative than the measured ones.", "threshold_shift_of_all_cells_V": {"mean": -0.278, "standard_error": 0.061, "cells": 122, "mean_from_the_stack_with_no_layer": -0.015}, "r2SCAN": {"vacuum_step_hafnia_less_silica_eV": -2.11, "slab_gap_eV": 1.502, "highest_filled_state_shares": {"Si": 0.0, "O": 0.94, "Hf": 0.05, "Ti": 0.0, "Ce": 0.0}, "lowest_empty_state_shares": {"Si": 0.0, "O": 0.03, "Hf": 0.0, "Ti": 0.0, "Ce": 0.97}, "threshold_shift_V": 0.315, "largest_force_left_eV_per_angstrom": 0.056, "dopants": {"Ce": {"effective_coordination_number": 4.76, "oxygen_bond_angstrom": 2.238, "share_of_its_oxygens_on_Si": 0.3, "share_of_its_oxygens_on_Hf": 0.5}, "Ti": {"effective_coordination_number": 4.45, "oxygen_bond_angstrom": 1.88, "share_of_its_oxygens_on_Si": 0.41, "share_of_its_oxygens_on_Hf": 0.56}}, "Si_O_Si_bridges": 39, "oxygens_on_one_Si": 18, "O_O_bonds": 0}, "structure_from_the_learned_potentials": {"cell_angstrom": [10.5, 10.5, 29.0], "elements": "Si O O Si O O Si O O O O O O O O O O O Si Si O Si O O O O Si Si O O Si O O Si Si O Si O Si Si O O O O Si Si O O O O O O O Si Si O O O Si Si Si O O Si O O O Si O O O Si O O O O Hf O O O O Hf O O O O Hf O O O O O O Hf O Hf O O Hf O O O O Hf Hf Hf Hf Hf O Hf Hf Hf Hf O Hf Hf Hf O Hf O O O O Hf O Hf O O O O O O O O O O Hf O O Hf O Hf O O O Ti O O Ce Ti Ti Ti O O Ti O O O Ti O O Ce O O O O O O", "tags": "001001101000110110010000100110111011001001111000011011011100100101110101111211211112112222121222212212221121211121221122111221112212122211222112111111111111111111111111", "positions_angstrom": [[9.808, 4.388, 6.079], [6.827, 3.411, 7.873], [8.868, 5.926, 12.237], [0.954, 9.727, 6.527], [6.502, 7.398, 5.531], [5.022, 6.961, 9.885], [3.064, 4.565, 9.354], [2.878, 5.903, 8.435], [8.254, 7.405, 9.886], [0.759, 0.532, 5.541], [5.803, 4.938, 6.083], [9.678, 7.114, 7.534], [8.079, 1.604, 18.507], [3.275, 2.31, 11.412], [9.866, 4.404, 7.694], [3.072, 8.336, 9.372], [7.891, 3.366, 12.223], [4.779, 7.23, 7.368], [6.358, 0.833, 6.515], [6.565, 2.518, 11.859], [8.28, 4.0, 5.685], [10.03, 7.358, 5.971], [0.396, 3.266, 5.586], [7.738, 0.859, 7.413], [6.189, 4.774, 10.213], [0.888, 8.255, 5.845], [6.811, 3.658, 6.276], [9.292, 6.728, 10.926], [3.0, 10.111, 11.46], [4.859, 0.7, 7.231], [10.482, 4.375, 9.192], [5.528, 6.352, 12.409], [4.007, 1.399, 13.69], [3.263, 0.778, 7.665], [5.876, 3.522, 9.211], [3.635, 5.025, 10.824], [3.914, 7.117, 8.711], [10.159, 9.804, 7.549], [3.877, 2.78, 12.85], [6.037, 6.415, 6.726], [4.265, 3.652, 8.692], [0.371, 5.378, 13.984], [6.24, 2.299, 10.252], [1.568, 3.94, 9.299], [5.125, 5.77, 10.971], [0.844, 1.93, 6.391], [7.196, 6.24, 7.884], [6.655, 10.052, 5.534], [10.175, 5.834, 5.405], [5.108, 0.372, 18.146], [10.264, 5.784, 9.998], [2.39, 1.992, 6.954], [2.094, 7.718, 12.003], [2.661, 1.027, 10.71], [7.415, 8.677, 5.928], [9.772, 8.133, 11.64], [9.708, 3.163, 9.963], [3.255, 0.926, 9.241], [9.21, 0.554, 8.06], [8.287, 7.394, 8.303], [6.688, 10.458, 13.744], [6.299, 2.237, 5.67], [8.869, 8.301, 5.283], [2.348, 8.733, 10.771], [10.222, 1.77, 7.591], [6.505, 2.829, 16.62], [6.586, 1.067, 12.562], [1.996, 4.522, 17.13], [7.6, 8.695, 7.57], [9.104, 0.182, 9.649], [2.43, 9.941, 7.195], [10.417, 2.371, 11.177], [10.231, 0.802, 16.135], [9.87, 10.245, 20.033], [8.586, 7.976, 18.797], [6.111, 8.982, 23.705], [4.428, 9.315, 19.027], [7.561, 6.034, 17.46], [2.613, 8.985, 23.707], [5.899, 2.864, 19.737], [0.72, 9.58, 17.93], [4.398, 6.921, 16.674], [8.04, 9.958, 17.06], [4.358, 6.58, 21.703], [4.415, 8.158, 15.01], [9.786, 2.929, 14.23], [4.356, 2.582, 23.279], [9.609, 6.544, 23.664], [0.859, 9.304, 21.894], [2.609, 3.73, 23.717], [2.946, 3.506, 17.988], [6.107, 1.289, 23.65], [2.623, 9.813, 20.015], [2.61, 10.419, 22.174], [0.852, 1.334, 21.694], [6.111, 10.42, 22.177], [4.355, 1.329, 21.693], [1.512, 3.576, 15.904], [9.611, 10.424, 22.18], [9.611, 8.987, 23.712], [0.605, 1.931, 18.29], [4.36, 9.302, 21.888], [7.86, 1.333, 21.698], [4.361, 7.836, 23.284], [9.638, 0.364, 18.074], [7.797, 2.727, 20.058], [0.857, 2.582, 23.284], [0.928, 3.534, 19.53], [6.104, 3.731, 23.707], [1.283, 7.804, 17.097], [8.235, 7.847, 16.754], [6.542, 0.904, 16.951], [7.862, 7.836, 23.284], [10.047, 7.522, 16.087], [6.108, 5.17, 22.183], [2.608, 5.171, 22.189], [4.505, 4.228, 19.345], [4.959, 5.184, 17.665], [0.86, 7.838, 23.289], [9.608, 1.291, 23.654], [6.056, 8.962, 20.178], [2.635, 4.593, 20.164], [0.944, 9.292, 10.144], [9.61, 5.174, 22.19], [7.863, 6.582, 21.702], [9.949, 0.899, 14.046], [9.507, 3.845, 20.068], [5.69, 7.853, 17.983], [7.86, 4.056, 21.897], [7.864, 9.305, 21.892], [6.08, 5.448, 20.085], [2.61, 6.543, 23.66], [8.244, 10.391, 14.174], [2.605, 1.289, 23.645], [0.859, 4.057, 21.902], [6.113, 6.54, 23.654], [6.633, 4.754, 16.255], [1.087, 7.452, 19.117], [4.355, 4.053, 21.892], [7.858, 2.584, 23.284], [9.607, 3.733, 23.716], [6.968, 7.277, 19.548], [2.802, 0.574, 16.437], [0.856, 6.585, 21.706], [1.449, 1.493, 14.446], [1.123, 3.736, 13.931], [3.241, 8.355, 17.625], [0.364, 9.866, 13.001], [0.518, 7.654, 13.579], [0.931, 9.065, 19.763], [10.108, 9.988, 11.079], [1.42, 1.657, 16.359], [7.252, 7.635, 15.023], [9.532, 1.266, 11.988], [8.883, 4.397, 13.353], [5.881, 0.282, 15.158], [0.571, 3.469, 12.134], [1.04, 1.273, 10.653], [5.808, 7.418, 13.946], [5.993, 9.115, 13.158], [0.709, 4.811, 18.08], [3.308, 10.176, 14.53], [7.871, 4.802, 14.703], [2.917, 3.848, 13.558], [5.32, 5.839, 15.196], [5.352, 3.362, 12.57], [2.483, 6.009, 16.641], [1.751, 8.534, 15.132]]}, "structure_after_r2SCAN": {"cell_angstrom": [10.5, 10.5, 29.0], "elements": "Si O O Si O O Si O O O O O O O O O O O Si Si O Si O O O O Si Si O O Si O O Si Si O Si O Si Si O O O O Si Si O O O O O O O Si Si O O O Si Si Si O O Si O O O Si O O O Si O O O O Hf O O O O Hf O O O O Hf O O O O O O Hf O Hf O O Hf O O O O Hf Hf Hf Hf Hf O Hf Hf Hf Hf O Hf Hf Hf O Hf O O O O Hf O Hf O O O O O O O O O O Hf O O Hf O Hf O O O Ti O O Ce Ti Ti Ti O O Ti O O O Ti O O Ce O O O O O O", "tags": "001001101000110110010000100110111011001001111000011011011100100101110101111211211112112222121222212212221121211121221122111221112212122211222112111111111111111111111111", "positions_angstrom": [[9.808, 4.388, 6.079], [6.827, 3.411, 7.873], [8.78, 5.871, 12.204], [0.954, 9.727, 6.527], [6.502, 7.398, 5.531], [5.019, 6.933, 9.882], [3.052, 4.554, 9.334], [2.878, 5.903, 8.435], [8.228, 7.388, 9.886], [0.759, 0.532, 5.541], [5.803, 4.938, 6.083], [9.678, 7.114, 7.534], [7.882, 1.516, 18.396], [3.201, 2.286, 11.423], [9.866, 4.404, 7.694], [3.081, 8.333, 9.386], [7.816, 3.279, 12.164], [4.779, 7.23, 7.368], [6.358, 0.833, 6.515], [6.474, 2.452, 11.82], [8.28, 4.0, 5.685], [10.03, 7.358, 5.971], [0.396, 3.266, 5.586], [7.738, 0.859, 7.413], [6.19, 4.736, 10.204], [0.888, 8.255, 5.845], [6.811, 3.658, 6.276], [9.246, 6.667, 10.907], [2.937, 10.092, 11.46], [4.859, 0.7, 7.231], [10.475, 4.343, 9.181], [5.526, 6.264, 12.381], [3.921, 1.369, 13.705], [3.263, 0.778, 7.665], [5.862, 3.498, 9.192], [3.616, 4.997, 10.812], [3.914, 7.117, 8.711], [10.159, 9.804, 7.549], [3.808, 2.746, 12.857], [6.037, 6.415, 6.726], [4.265, 3.652, 8.692], [0.288, 5.332, 13.917], [6.16, 2.252, 10.218], [1.561, 3.92, 9.281], [5.11, 5.722, 10.938], [0.844, 1.93, 6.391], [7.196, 6.24, 7.884], [6.655, 10.052, 5.534], [10.175, 5.834, 5.405], [4.948, 0.24, 18.028], [10.244, 5.742, 10.006], [2.39, 1.992, 6.954], [2.075, 7.688, 11.997], [2.624, 1.004, 10.691], [7.415, 8.677, 5.928], [9.762, 8.061, 11.62], [9.683, 3.128, 9.929], [3.261, 0.915, 9.244], [9.21, 0.554, 8.06], [8.287, 7.394, 8.303], [6.592, 10.367, 13.664], [6.299, 2.237, 5.67], [8.869, 8.301, 5.283], [2.315, 8.705, 10.763], [10.222, 1.77, 7.591], [6.334, 2.703, 16.493], [6.477, 0.996, 12.508], [1.767, 4.444, 17.044], [7.6, 8.695, 7.57], [9.078, 0.16, 9.642], [2.43, 9.941, 7.195], [10.383, 2.314, 11.125], [10.102, 0.743, 16.056], [9.612, 10.12, 19.921], [8.37, 7.809, 18.738], [5.835, 8.851, 23.587], [4.202, 9.217, 18.903], [7.36, 5.911, 17.347], [2.337, 8.854, 23.588], [5.645, 2.728, 19.592], [0.496, 9.459, 17.841], [4.204, 6.81, 16.57], [7.91, 9.831, 16.983], [4.082, 6.448, 21.584], [4.285, 8.101, 14.936], [9.7, 2.885, 14.145], [4.08, 2.451, 23.16], [9.333, 6.412, 23.545], [0.583, 9.173, 21.775], [2.333, 3.599, 23.598], [2.732, 3.409, 17.854], [5.831, 1.158, 23.531], [2.373, 9.711, 19.9], [2.334, 10.288, 22.055], [0.576, 1.203, 21.575], [5.835, 10.289, 22.058], [4.079, 1.198, 21.575], [1.275, 3.504, 15.824], [9.335, 10.292, 22.061], [9.335, 8.856, 23.593], [0.415, 1.843, 18.236], [4.084, 9.171, 21.769], [7.584, 1.202, 21.579], [4.085, 7.705, 23.165], [9.469, 0.296, 17.985], [7.533, 2.622, 19.944], [0.581, 2.45, 23.165], [0.658, 3.454, 19.438], [5.828, 3.599, 23.588], [1.102, 7.715, 17.019], [8.095, 7.718, 16.69], [6.406, 0.788, 16.874], [7.586, 7.705, 23.166], [9.897, 7.406, 15.985], [5.832, 5.039, 22.064], [2.332, 5.04, 22.071], [4.263, 4.111, 19.223], [4.751, 5.058, 17.542], [0.584, 7.707, 23.17], [9.332, 1.16, 23.536], [5.801, 8.862, 20.082], [2.379, 4.477, 20.044], [0.907, 9.225, 10.12], [9.334, 5.042, 22.072], [7.587, 6.451, 21.583], [9.852, 0.841, 13.98], [9.234, 3.767, 19.959], [5.465, 7.728, 17.906], [7.584, 3.925, 21.778], [7.588, 9.174, 21.773], [5.821, 5.319, 19.968], [2.334, 6.412, 23.541], [8.153, 10.308, 14.077], [2.329, 1.157, 23.526], [0.583, 3.926, 21.783], [5.837, 6.409, 23.536], [6.43, 4.639, 16.158], [0.929, 7.339, 19.023], [4.079, 3.922, 21.773], [7.582, 2.453, 23.165], [9.331, 3.602, 23.597], [6.728, 7.165, 19.467], [2.663, 0.494, 16.392], [0.58, 6.453, 21.587], [1.351, 1.426, 14.39], [1.042, 3.694, 13.862], [3.05, 8.284, 17.48], [0.295, 9.819, 12.957], [0.435, 7.581, 13.523], [0.692, 8.942, 19.68], [10.071, 9.937, 11.046], [1.288, 1.592, 16.288], [7.142, 7.567, 14.942], [9.486, 1.226, 11.939], [8.752, 4.33, 13.312], [5.778, 0.157, 15.078], [0.569, 3.396, 12.076], [0.999, 1.212, 10.601], [5.701, 7.356, 13.884], [5.887, 9.039, 13.06], [0.474, 4.731, 17.98], [3.229, 10.108, 14.502], [7.722, 4.716, 14.648], [2.862, 3.813, 13.59], [5.166, 5.778, 15.104], [5.289, 3.31, 12.562], [2.283, 5.917, 16.558], [1.612, 8.469, 15.074]]}, "run_times": ["melt and quench of 2 cells with the learned potential PET-MAD, 64 runs (168 atoms): 2,931 to 5,860 s each on 4 vCPUs (AMD EPYC).", "r²SCAN relaxation, 128 runs (168 atoms): 215 to 11,271 s each on 16 vCPUs (AMD EPYC, Intel Xeon).", "HSE06 single point, 4 runs (168 atoms): 455 to 694 s each on 16 vCPUs (AMD EPYC)."]}